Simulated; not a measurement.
{"formula": "Tl2CN2", "space_group": "P-1", "property": "band gap", "method": {"name": "HSE06, without phonons or spin–orbit coupling, but for the values that name the coupling", "program": "dft", "known_error": "In our tests on 150 semiconductors to which it gave 1 to 4 eV, HSE06 missed the measured gap by 0.3 eV on average, and was up to about 1 eV too narrow in ionic ones."}, "notes": ["HSE06's band edges were sought on its k-mesh, at points where the ground state's bands lie at or near their edges, and where its own levels pointed to a narrower gap. So a place that symmetry doesn't fix is usually taken from those bands, and is only rough.", "The change that spin–orbit coupling makes to the gap is from HSE06 made self-consistent with it.", "In our tests on 16 gaps under 4 eV, HSE06 with the coupling was 0.2 eV narrower than measured on average, and it can be 1 eV narrower in an ionic crystal.", "Coordinates of k are in the reciprocal axes of the conventional cell."], "values": {"band_gap_eV": 2.11, "gap_type": "indirect", "valence_top_at": "zone-boundary point k = (0, 0.5, −0.5)", "conduction_bottom_at": "near k = (0.24, 0.29, −0.02)", "least_direct_gap_eV": 2.45, "least_direct_gap_at": "zone-boundary point k = (0, 0.5, −0.5)", "band_gap_with_spin_orbit_eV": 2.02, "least_direct_gap_with_spin_orbit_eV": 2.28}, "structure": {"cell": {"a": 5.347, "b": 6.521, "c": 9.578, "alpha": 98.48, "beta": 98.69, "gamma": 113.68}, "sites": [["Tl", "2i", 0.0819, 0.9394, 0.3201], ["Tl", "2i", 0.3179, 0.6794, 0.9528], ["Tl", "2i", 0.3837, 0.5676, 0.3148], ["C", "1a", 0, 0, 0], ["C", "2i", 0.2683, 0.7361, 0.6399], ["N", "2i", 0.0992, 0.761, 0.7062], ["N", "2i", 0.2156, 0.0085, 0.0734], ["N", "2i", 0.448, 0.7116, 0.5815]], "relaxed_in": "r²SCAN+rVV10", "starting_structure": "a calculated one from the Materials Project"}, "ground_state": {"method": "r²SCAN+rVV10", "program": "dft", "energy_above_hull_meV_per_atom": 83, "band_gap_eV": 1.76, "band_gap_with_spin_orbit_eV": 1.68, "magnetic_order": "none"}, "run_times": {"this_property": ["HSE06 single point with band energies, 2 runs (15 atoms): 18 s (18 k-points, bands at 3 k-points) and 28 s (40 k-points, bands at 10 k-points) on 16 vCPUs (AMD EPYC).", "HSE06+SOC single point with band energies (15 atoms, 18 k-points, bands at 3 k-points): 2.1 min on 16 vCPUs (AMD EPYC).", "Together these used 45 vCPU-minutes."]}}